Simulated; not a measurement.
{"formula": "Ga2Se5", "space_group": "C2/m", "property": "one free layer's structure and bands, and the energy to peel it off the crystal", "method": {"name": "r²SCAN+rVV10, with HSE06 for the gap that is marked so", "program": "dft", "known_error": "In our tests its exfoliation energies lay within the wide scatter of measurements for three crystals and 35% under the one measurement for a fourth, the gaps of 11 monolayers were on average a fifth narrower than tunnelling spectra give on a substrate (which itself narrows them), and the ionisation energies of three dichalcogenides were within 0.15 eV of the usual values on a substrate, so that with the narrow gaps their affinities came out 0.4 to 0.6 eV too large, while wide-gap BN's ionisation energy was 1.5 eV too small. Those tests were all without HSE06."}, "notes": ["Here k is in the reciprocal vectors of the layer's cell.", "The layer's values leave out spin–orbit coupling.", "The shortest contact between the crystal's layers is Se–Se.", "The layer was relaxed with about 14 Å of vacuum between its images, keeping its symmetry, and wasn't tested for distortions or unstable vibrations. Its cell is converged to about 0.3% by its stress, with any steps made between relaxations in fixed cells.", "The space group and the ground state are the bulk crystal's, as are the sizes of the errors in the later notes, though their warnings about the method hold for the layer too.", "The remaining notes are on the crystal's structure and ground state.", "The gap in r²SCAN+rVV10 is typically 20 to 30% too narrow, by our tests."], "caution": "Some of these results are doubtful; see the notes after them.", "structure": {"free_layer": {"layer_group_in_its_standard_setting": "c2/m11", "cell": {"a": 3.775, "b": 7.692, "gamma": 104.2}, "columns": ["element", "x", "y", "height_Å"], "atoms": [["Ga", 0.6911, 0.3823, -0.953], ["Ga", 0.3089, 0.6177, 0.953], ["Se", 0.5438, 0.0876, -1.762], ["Se", 0.2885, 0.577, -1.514], ["Se", 0.0, 0.0, 0.0], ["Se", 0.7115, 0.423, 1.514], ["Se", 0.4562, 0.9124, 1.762]], "relaxed_in": "r²SCAN+rVV10"}, "bulk_crystal": {"cell": {"a": 12.459, "b": 3.781, "c": 9.109, "beta": 125.78}, "sites": [["Ga", "4i", 0.3789, 0, 0.6026], ["Se", "2a", 0, 0, 0], ["Se", "4i", 0.1797, 0, 0.6031], ["Se", "4i", 0.4145, 0, 0.115]], "relaxed_in": "r²SCAN+rVV10", "starting_structure": "a calculated one from the Open Quantum Materials Database"}}, "values": {"exfoliation_energy_meV_per_Å2": 17.6, "exfoliation_energy_meV_per_atom": 71, "layer_band_gap_eV": 1.74, "layer_gap_is_direct": false, "layer_least_direct_gap_eV": 1.89, "layer_valence_top_at": "k = (0, 0.5)", "layer_conduction_bottom_at": "Γ", "layer_band_gap_hse06_eV": 2.29, "layer_ionisation_energy_eV": 5.64, "layer_electron_affinity_eV": 3.9, "layer_magnetic_order": "none", "layer_thickness_between_outermost_nuclei_Å": 3.52, "layer_strain_when_freed_percent": {"least": -0.2, "greatest": 0.2}, "layer_spacing_in_the_crystal_Å": 6.18, "shortest_contact_between_layers_Å": 3.71}, "ground_state": {"method": "r²SCAN+rVV10", "program": "dft", "energy_above_hull_meV_per_atom": 33, "magnetic_order": "none"}, "notes_on_the_results": {"notes": ["Where the edges lie is less sure than the gap, since other valleys may come close.", "In HSE06, by the DFT code, at the same positions and without spin–orbit coupling, the layer's gap is 2.29 eV, indirect by 0.18 eV. The crystal's gap in HSE06 is 1.86 eV.", "The remaining notes are on the crystal's structure and ground state.", "An estimate puts this formula's other structure higher. It rests on a stored DFT result in the DFT code's r²SCAN+D4, shifted by a fit to the scale of the DFT code's r²SCAN+rVV10. Only the shift depends on a structure that a learned potential relaxed."]}, "run_times": {"this_property": ["r²SCAN+rVV10 single point, 9 runs (7 atoms): from 8 s (90 k-points) to 22 s (18 k-points, cell with vacuum) on 4 vCPUs, summing to 2.1 min.", "r²SCAN+rVV10 relaxation in a fixed cell, 4 runs (7 atoms, 18 k-points, cell with vacuum): from 25 s (3 steps) to 31 s (4 steps) on 4 vCPUs (AMD EPYC), summing to 1.9 min.", "r²SCAN+rVV10 single point with band energies (7 atoms, 18 k-points, bands at 63 k-points, cell with vacuum): 8 s on 16 vCPUs (AMD EPYC).", "r²SCAN+rVV10 single point with band energies (7 atoms, 18 k-points, bands at 22 k-points, cell with vacuum): 45 s on 4 vCPUs (Intel Xeon).", "HSE06 single point with band energies, 2 runs (7 atoms): 2.1 min (108 k-points, bands at 9 k-points) and 3.7 min (20 k-points, bands at 4 k-points) on 16 vCPUs.", "Together these used 1.9 vCPU-hours."]}}